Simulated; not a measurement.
{"formula": "V2Cl3F", "space_group": "C2/m", "property": "Bader charges", "method": {"name": "r²SCAN+U+rVV10 (U = 1 eV on V), with Bader's analysis of the density", "program": "our DFT code", "known_error": "In our tests on over 100 crystals, our DFT code's and VASP's mean charges of an element differed by 0.01 e in the median, and by about 0.3 e at most, in perchlorates, where our DFT code's match a calculation with all the electrons."}, "notes": ["A Bader charge is not an oxidation state: in a salt it's usually smaller, and in an alloy it also counts how the atoms share the space.", "Our own script averages the atoms' charges, and gives any maximum of the density on a bond between two like atoms of a non-metal or metalloid to those atoms.", "The remaining notes are on the crystal's structure and ground state.", "A non-collinear magnetic order, of which none was calculated, may be lower.", "In our tests on five chlorides and bromides, the gap in r²SCAN with a U was up to 1.5 eV too narrow. We have tested no fluoride, whose gap may be several eV too narrow.", "r²SCAN+U+rVV10 can choose the wrong magnetic order, or give one to a crystal that really has none."], "values": {"mean_charges_e": {"V": 1.48, "Cl": -0.72, "F": -0.81}, "mean_basin_volumes_Å3": {"V": 11.0, "Cl": 27.3, "F": 14.2}}, "structure": {"cell": {"a": 15.63, "b": 3.519, "c": 11.586, "beta": 127.32}, "sites": [["V", "4i", 0.2303, 0, 0.1116], ["V", "4i", 0.2685, 0, 0.6419], ["Cl", "4i", 0.1097, 0, 0.1838], ["Cl", "4i", 0.3594, 0, 0.524], ["Cl", "4i", 0.3714, 0, 0.0776], ["F", "4i", 0.2043, 0, 0.7553]], "relaxed_in": "r²SCAN+U+rVV10 (U = 1 eV on V)", "starting_structure": "a calculated one from the Alexandria database"}, "ground_state": {"method": "r²SCAN+U+rVV10", "program": "our DFT code", "energy_above_hull_meV_per_atom": 52, "magnetic_order": "antiferromagnetic"}, "notes_on_the_results": {"notes": ["The basins leave out 7% of the cell, where the density is under 0.001 electrons per bohr³."]}, "run_times": {"this_property": ["Our DFT code, r²SCAN+U+rVV10 single point with Bader charges (12 atoms, 192 k-points, spin-polarised): 70 s on 16 vCPUs (Intel Xeon)."]}}